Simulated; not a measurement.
{"formula": "CaVMoO6", "space_group": "Cc", "property": "a calculation that gave no result", "of": {"calculation": "magnetocrystalline anisotropy", "settings": {"functional": "r2SCAN", "self-consistent": false}}, "method": {"name": "magnetocrystalline anisotropy, for the crystal as relaxed in r²SCAN+U (U = 1 eV on V and 2.7 eV on Mo)", "program": "dft"}, "notes": ["The remaining notes are on the crystal's structure and ground state.", "r²SCAN+U can choose the wrong magnetic order, or give one to a crystal that really has none.", "A U can give moments to a compound with one d electron that really has none, as it does the metal SrVO₃, and VO₂, whose ions really pair.", "With a U, an order of the d orbitals can distort a crystal far more than it really does."], "caution": "The crystal's structure or ground state is in some doubt; see the notes after the results.", "structure": {"cell": {"a": 5.178, "b": 8.673, "c": 10.041, "beta": 91.82}, "sites": [["Ca", "4a", 0, 0.0003, 0], ["V", "4a", 0.0019, 0.329, 0.7787], ["Mo", "4a", 0.0148, 0.3305, 0.2357], ["O", "4a", 0.1198, 0.4881, 0.3655], ["O", "4a", 0.1818, 0.1897, 0.8616], ["O", "4a", 0.1871, 0.1842, 0.3637], ["O", "4a", 0.3123, 0.3148, 0.1465], ["O", "4a", 0.3205, 0.3223, 0.657], ["O", "4a", 0.3666, 0.0025, 0.6521]], "relaxed_in": "r²SCAN+U (U = 1 eV on V and 2.7 eV on Mo)", "starting_structure": "a calculated one from the Alexandria database"}, "ground_state": {"method": "r²SCAN+U", "program": "dft", "energy_above_hull_meV_per_atom": 93, "magnetic_order": "ferromagnetic", "kind_of_order_is_decided_in_this_method": false}, "notes_on_the_results": {"notes": ["The anisotropy is not settled, since second variation couldn't be solved, and self-consistent runs alone aren't made for an order of so low a symmetry. The finest k-mesh has 75 points, with a smearing of 0.05 eV.", "The remaining notes are on the crystal's structure and ground state.", "The crystal's relaxation began in space group P-31c with 18 atoms in the primitive cell, and didn't keep that symmetry.", "The magnetic order is undecided, since the lowest states are too close to rank with confidence."]}, "run_times": {"this_calculation": ["r²SCAN single point with force-theorem magnetic anisotropy, stopped by an error (18 atoms, 42 k-points, spin-polarised): 42 s on 16 vCPUs (AMD EPYC).", "r²SCAN single point (18 atoms, 42 k-points, spin-polarised): 56 s on 4 vCPUs (AMD EPYC).", "r²SCAN single point (18 atoms, 75 k-points, spin-polarised): 27 s on 16 vCPUs (AMD EPYC).", "pymatgen, Ewald sums of magnetic dipoles: 1 s on 4 vCPUs (AMD EPYC).", "Together these used 22 vCPU-minutes."]}}